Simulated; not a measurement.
{"formula": "Nb2O5", "space_group": "C2/m", "property": "shifts of the vibrations at Γ with pressure", "method": {"name": "harmonic modes at Γ, from force constants by perturbation theory in r²SCAN, in cells with 2% less and more volume, with the shape and atoms relaxed", "program": "The DFT code, with our own scripts for the modes and their slopes", "known_error": "In our tests on 14 insulators without moments, half of 62 measured slopes, all under 10 cm⁻¹ per GPa, were met within 0.4, and nine in ten within 1.1."}, "notes": ["A Grüneisen parameter is −d ln ν/d ln V, and a slope is that times the frequency over the bulk modulus, both at zero pressure and 0 K.", "In our tests, two codes' Grüneisen parameters differed by up to 0.15 for lines above 170 cm⁻¹, and mostly by up to 0.4 for those from 90 to 150, and none under 90 was compared. For a line near 90 cm⁻¹ that pressure softens fast, they were −5.9 and −4.4.", "Polar modes are taken at their transverse frequencies.", "The cell's angles change too, so the axes' changes needn't add up to the volume's.", "The remaining notes are on the crystal's structure and ground state.", "The gap in r²SCAN is typically 20 to 30% too narrow, by our tests."], "caution": "The crystal's structure or ground state is in some doubt; see the notes after the results.", "values": {"highest_mode_slope_cm-1_per_GPa": 5.8, "highest_mode_gruneisen_parameter": 1.1, "least_gruneisen_parameter_of_modes_from_50_cm-1": -5.1, "modes": [{"frequency_cm-1": 125, "symmetry": "Ag", "allowed_in": "Raman", "gruneisen_parameter": -1.1, "slope_cm-1_per_GPa": -0.9, "kinetic_energy_and_motion": "Nb 81%, O 19%"}, {"frequency_cm-1": 137, "symmetry": "Bg", "allowed_in": "Raman", "gruneisen_parameter": 1.3, "slope_cm-1_per_GPa": 1.1, "kinetic_energy_and_motion": "Nb 90%"}, {"frequency_cm-1": 153, "symmetry": "Au", "allowed_in": "infrared", "gruneisen_parameter": -5.1, "slope_cm-1_per_GPa": -5.1, "kinetic_energy_and_motion": "O 100%"}, {"frequency_cm-1": 215, "symmetry": "Bu", "allowed_in": "infrared", "gruneisen_parameter": -1.8, "slope_cm-1_per_GPa": -2.5, "kinetic_energy_and_motion": "O 81%, Nb 19%"}, {"frequency_cm-1": 225, "symmetry": "Au", "allowed_in": "infrared", "gruneisen_parameter": -1.72, "slope_cm-1_per_GPa": -2.5, "kinetic_energy_and_motion": "O 75%, Nb 25%"}, {"frequency_cm-1": 226, "symmetry": "Bg", "allowed_in": "Raman", "gruneisen_parameter": -2.09, "slope_cm-1_per_GPa": -3.0, "kinetic_energy_and_motion": "O 91%"}, {"frequency_cm-1": 234, "symmetry": "Ag", "allowed_in": "Raman", "gruneisen_parameter": -0.75, "slope_cm-1_per_GPa": -1.1, "kinetic_energy_and_motion": "O 85%"}, {"frequency_cm-1": 299, "symmetry": "Ag", "allowed_in": "Raman", "gruneisen_parameter": -0.4, "slope_cm-1_per_GPa": -0.8, "kinetic_energy_and_motion": "O 91%"}, {"frequency_cm-1": 304, "symmetry": "Bu", "allowed_in": "infrared", "gruneisen_parameter": -0.64, "slope_cm-1_per_GPa": -1.2, "kinetic_energy_and_motion": "O 96%"}, {"frequency_cm-1": 317, "symmetry": "Bu", "allowed_in": "infrared", "gruneisen_parameter": -0.38, "slope_cm-1_per_GPa": -0.8, "kinetic_energy_and_motion": "O 86%"}, {"frequency_cm-1": 354, "symmetry": "Ag", "allowed_in": "Raman", "gruneisen_parameter": 0.77, "slope_cm-1_per_GPa": 1.8, "kinetic_energy_and_motion": "Nb 69%, O 31%"}, {"frequency_cm-1": 373, "symmetry": "Bu", "allowed_in": "infrared", "gruneisen_parameter": 0.73, "slope_cm-1_per_GPa": 1.8, "kinetic_energy_and_motion": "O 87%"}, {"frequency_cm-1": 485, "symmetry": "Au", "allowed_in": "infrared", "gruneisen_parameter": 2.73, "slope_cm-1_per_GPa": 8.5, "kinetic_energy_and_motion": "O 95%; stretches Nb–O"}, {"frequency_cm-1": 498, "symmetry": "Ag", "allowed_in": "Raman", "gruneisen_parameter": 0.72, "slope_cm-1_per_GPa": 2.3, "kinetic_energy_and_motion": "O 84%, Nb 16%"}, {"frequency_cm-1": 639, "symmetry": "Bg", "allowed_in": "Raman", "gruneisen_parameter": 1.63, "slope_cm-1_per_GPa": 6.7, "kinetic_energy_and_motion": "O 99%; stretches Nb–O"}, {"frequency_cm-1": 706, "symmetry": "Bu", "allowed_in": "infrared", "gruneisen_parameter": -0.02, "slope_cm-1_per_GPa": -0.1, "kinetic_energy_and_motion": "O 91%; stretches Nb–O"}, {"frequency_cm-1": 728, "symmetry": "Ag", "allowed_in": "Raman", "gruneisen_parameter": -0.53, "slope_cm-1_per_GPa": -2.5, "kinetic_energy_and_motion": "O 90%; stretches Nb–O"}, {"frequency_cm-1": 825, "symmetry": "Bu", "allowed_in": "infrared", "gruneisen_parameter": 1.1, "slope_cm-1_per_GPa": 5.8, "kinetic_energy_and_motion": "O 99%; stretches Nb–O"}], "bulk_modulus_GPa": 155, "percent_change_of_axes_for_1_percent_of_volume": {"a": 0.22, "b": 0.28, "c": 0.5}}, "structure": {"cell": {"a": 12.895, "b": 3.824, "c": 3.983, "beta": 90.7}, "sites": [["Nb", "4i", 0.1463, 0, 0.0664], ["O", "2a", 0, 0, 0], ["O", "4i", 0.1487, 0, 0.512], ["O", "4i", 0.3152, 0, 0.996]], "relaxed_in": "r²SCAN", "starting_structure": "a calculated one from the Materials Project"}, "ground_state": {"method": "r²SCAN", "program": "dft", "energy_above_hull_meV_per_atom": 8, "magnetic_order": "none"}, "notes_on_the_results": {"notes": ["A separate calculation of its harmonic spectrum, by frozen waves, found no imaginary mode at its own wavevectors.", "The remaining notes are on the crystal's structure and ground state.", "The crystal lies 8 meV per atom above another structure of this formula, a measured one (COD 1528678) in space group C2/c."]}, "run_times": {"this_property": ["r²SCAN relaxation in a fixed cell, 9 runs (7 atoms, 400 k-points): from 7 s (2 steps) to 12 s (4 steps) on 16 vCPUs, summing to 87 s.", "r²SCAN DFPT Γ-point phonons with their ground state, 3 runs (7 atoms, 100 k-points): 8 to 10 s each on 16 vCPUs (AMD EPYC), summing to 27 s.", "Together these used 30 vCPU-minutes."]}}